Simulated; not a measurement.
{"formula": "SiAs2", "space_group": "Pbam", "property": "point defect", "of": {"defect": "Sn on As's site", "site": ["As", "4h", 0.0983, 0.6141, 0.5]}, "method": {"name": "r²SCAN+rVV10 supercell at one k-point, searched from several starting structures in PBEsol, corrected for its size, and set against HSE06's band edges", "program": "VASP 6.6.1, with our DFT code for the band edges and the permittivity, and pydefect 0.10.1 for the correction", "known_error": "Twenty-four acceptors' levels were 0.26 eV from measured ones on average, and mostly too deep; formation energies were 0.5 eV off for Schottky and Frenkel pairs, nearly all in halides, and a like calculation of neutral oxygen vacancies was 0.8 eV off."}, "notes": ["The remaining notes are on the crystal's structure and ground state.", "The gap in r²SCAN+rVV10 is typically 20 to 30% too narrow, by our tests."], "caution": "Some of these results are doubtful; see the notes after them.", "structure": {"cell": {"a": 10.171, "b": 15.047, "c": 3.65}, "sites": [["Si", "4g", 0.0918, 0.1462, 0], ["Si", "4h", 0.1897, 0.7641, 0.5], ["As", "4g", 0.1671, 0.2942, 0], ["As", "4g", 0.2277, 0.5449, 0], ["As", "4h", 0.0472, 0.8896, 0.5], ["As", "4h", 0.0983, 0.6141, 0.5]], "relaxed_in": "r²SCAN+rVV10", "starting_structure": "a calculated one from the Materials Project"}, "values": {"host_band_gap_eV": 1.5, "stable_charges": [0, -1], "transition_levels": [{"charges": "0/-1", "above_valence_band_eV": 0.54, "below_conduction_band_eV": 0.96}], "formation_energy_with_fermi_level_at_valence_band_top_eV": {"+1": 1.04, "0": 0.82, "-1": 1.36}, "formation_energy_with_fermi_level_in_mid_gap_eV": 0.61, "growth_for_these_energies": {"favours_the_defect": "most", "chemical_potentials_from_elements_at_0_K_eV": {"Sn": -0.09, "As": -0.09}, "in_equilibrium_with": ["solid SiAs (structure by analogy)", "solid SnAs from the Materials Project"]}, "unpaired_electrons": {"0": 1, "-1": 0}, "capture_of_a_carrier": {"charge_before": 0, "captures": "electron", "zero_phonon_line_eV": 0.96, "relaxation_energy_eV": 0.18, "mean_phonon_energy_meV": 19, "huang_rhys_factor": 9.2, "classical_barrier_to_nonradiative_capture_eV": 0.87, "emission_peak_if_radiative_eV": 0.79, "emission_width_at_300_K_eV": 0.23}}, "ground_state": {"method": "r²SCAN+rVV10", "program": "our DFT code", "energy_above_hull_meV_per_atom": 0, "magnetic_order": "none"}, "notes_on_the_results": {"notes": ["Charges from +1 to −1 were calculated, in a supercell of 72 atoms whose images lie 10.2 Å apart. There, at one mean-value k-point, away from Γ, VASP relaxed nine defect structures with PBEsol, and then, with r²SCAN+rVV10, the best at each charge that the defect held. A relaxation stops, often at its first step in the second functional, once it is predicted to gain under 4 meV more in the first or 8 meV in the second, and that gain is counted. One that runs out of steps may have up to 50 meV left. The size correction (after Kumagai and Oba) uses a static permittivity of 9.1 to 12.5 by axis. Of three sites it is on the one that is lowest at a charge of −1, by 0.57 and 0.67 eV in PBEsol. Its other charges were started only there, and on another site its levels may differ. Of the four sites that As has, only three were calculated.", "Aligned by the mean electrostatic potential, HSE06's valence-band top lies 0.16 eV below r²SCAN+rVV10's, and its conduction-band bottom 0.19 eV above r²SCAN+rVV10's, whose gap is 1.15 eV with the supercell's settings. Unless it is said below, a deep level stays put while those edges move, so its depth changes by that edge's shift.", "No positive state was found to be stable in the gap (though the crossing (+1/0) lies only 0.21 eV inside the valence band).", "At a charge of −1, it has 1 Si at 2.70 Å and 2 As at 2.70 Å, where As had 1 Si at 2.44 Å and 2 As at 2.48 Å, and lies 0.4 Å off the site. At a charge of 0, with one unpaired electron and 39% of the atoms' spin on one Sn, it has 1 Si at 2.64 Å and 2 As at 2.67 Å, where As had 1 Si at 2.44 Å and 2 As at 2.48 Å.", "At a charge of 0 the defect can capture an electron from the conduction-band bottom, which frees 0.96 eV. The atoms then move, by 3.4 amu^½ Å in mass-weighted distance, and give 0.18 eV to phonons, so the emission peaks at 0.79 eV. By the forces that set off that motion, the phonons' mean energy is 19 meV, and so the Huang–Rhys factor is 9.2. That makes the band 0.14 eV wide at half its height in the cold, and 0.23 eV at 300 K. The two states' parabolas cross 0.87 eV up, which is the classical barrier to capture without light. Any error in HSE06's gap passes into these energies. Stiff modes rule the phonons' mean energy, so the Huang–Rhys factor is a lower bound. In our tests in GaN, this method's emission peaks were 0.15 to 0.9 eV too low.", "With the Fermi level less than 0.14 eV below the conduction-band bottom its energy is below zero, so it would form until it had pushed the Fermi level back.", "At a charge of +1, where it isn't stable, the last carriers may be the band's own, which only so small a cell holds near the defect. Only the nearest neighbours are listed, so longer bonds may be left out."]}, "run_times": {"this_property": ["Our DFT code, r²SCAN single point (24 atoms, 20 k-points): 8 s on 16 vCPUs (AMD EPYC).", "Our DFT code, r²SCAN single point (24 atoms, 72 k-points): 31 s on 4 vCPUs (Intel Xeon 6975P-C).", "Our DFT code, r²SCAN single point with band energies, 4 runs (24 atoms): from 23 s (20 k-points, bands at 15 k-points) to 31 s (20 k-points, bands at 7 k-points) on 4 vCPUs, summing to 1.9 min.", "Our DFT code, HSE06 single point with band energies (24 atoms, 32 k-points, bands at 2 k-points): 4.0 min on 32 vCPUs (AMD EPYC).", "Our DFT code, r²SCAN DFPT Γ-point phonons, permittivity and Born charges with their ground state (24 atoms, 40 k-points, further k-points of its own for the field's response): 4.3 min on 16 vCPUs (AMD EPYC).", "pydefect, finite-size charge corrections, 10 runs: 2 to 3 s each on 4 vCPUs (AMD EPYC), summing to 29 s.", "Its runs, timed or not, include those on the perfect crystal, and any on an element, but not those behind its hull of competing phases."]}}